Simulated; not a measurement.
{"formula": "Ca5Ge3O11", "space_group": "P-1", "property": "point defect", "of": {"defect": "Sb on Ge's site", "site": ["Ge", "2i", 0.2059, 0.2142, 0.0159]}, "method": {"name": "r²SCAN supercell at one k-point, searched from several starting structures in PBEsol, relaxed in VASP, given its energies by single points in our DFT code, corrected for its size, and set against HSE06's band edges", "program": "VASP 6.6.1 for the supercells' structures, with our DFT code for their energies, our DFT code for the band edges and the permittivity, and pydefect 0.10.1 for the correction", "known_error": "Twenty donors' levels were 0.15 eV from measured ones on average, but the seven deeper than 0.1 eV were 0.4 off and the worst 1.4; formation energies were 0.5 eV off for Schottky and Frenkel pairs, nearly all in halides, and a like calculation of neutral oxygen vacancies was 0.8 eV off. All those tests but the oxygen vacancies' had VASP's energies for the supercells, and not our DFT code's. The cells weren't relaxed again in our DFT code, which would usually change the energies only slightly. A capture's relaxation and emission peak are more sensitive to that."}, "notes": ["The remaining notes are on the crystal's structure and ground state.", "The gap in r²SCAN is typically 20 to 30% too narrow, by our tests."], "caution": "Some of these results are doubtful; see the notes after them.", "values": {"host_band_gap_eV": 5.19, "stable_charges": [1, -1], "transition_levels": [{"charges": "+1/-1", "above_valence_band_eV": 3.17, "below_conduction_band_eV": 2.03}], "formation_energy_with_fermi_level_at_valence_band_top_eV": {"+1": -1.81, "0": 1.75, "-1": 4.52}, "formation_energy_with_fermi_level_in_mid_gap_eV": 0.79, "growth_for_these_energies": {"favours_the_defect": "most", "chemical_potentials_from_elements_at_0_K_eV": {"Sb": 0.0, "Ge": -0.91}, "in_equilibrium_with": ["the phases into which the crystal would decompose, in its place", "elemental Sb", "solid CaGeO₃ from the Materials Project", "solid Ca₂GeO₄ from the Materials Project", "solid Ca₂Sb₂O₇ from the Materials Project"]}, "capture_of_a_carrier": {"charge_before": -1, "captures": "hole", "zero_phonon_line_eV": 2.77, "relaxation_energy_eV": 1.24, "mean_phonon_energy_meV": 55, "huang_rhys_factor": 22.6, "classical_barrier_to_nonradiative_capture_eV": 0.47, "emission_peak_if_radiative_eV": 1.53, "emission_width_at_300_K_eV": 0.69}}, "structure": {"cell": {"a": 6.96, "b": 6.981, "c": 11.019, "alpha": 85.45, "beta": 84.47, "gamma": 77.53}, "sites": [["Ca", "2i", 0.0032, 0.0325, 0.2431], ["Ca", "2i", 0.0747, 0.4506, 0.7536], ["Ca", "2i", 0.2887, 0.7009, 0.0044], ["Ca", "2i", 0.318, 0.6743, 0.4931], ["Ca", "2i", 0.4596, 0.0947, 0.7681], ["Ge", "2i", 0.1939, 0.1828, 0.4636], ["Ge", "2i", 0.2059, 0.2142, 0.0159], ["Ge", "2i", 0.4542, 0.4263, 0.2675], ["O", "2i", 0.0107, 0.6859, 0.8946], ["O", "2i", 0.0251, 0.7118, 0.6051], ["O", "2i", 0.1319, 0.1533, 0.8766], ["O", "2i", 0.1645, 0.1579, 0.621], ["O", "2i", 0.248, 0.5779, 0.2117], ["O", "2i", 0.2834, 0.9664, 0.3873], ["O", "2i", 0.2924, 0.9941, 0.1025], ["O", "2i", 0.3658, 0.3414, 0.4237], ["O", "2i", 0.3742, 0.3612, 0.9633], ["O", "2i", 0.3991, 0.7788, 0.7956], ["O", "2i", 0.4085, 0.4274, 0.6696]], "relaxed_in": "r²SCAN", "starting_structure": "a measured one from the Crystallography Open Database"}, "ground_state": {"method": "r²SCAN", "program": "our DFT code", "energy_above_hull_meV_per_atom": 10, "magnetic_order": "none"}, "notes_on_the_results": {"notes": ["Charges from +1 to −1 were calculated, in a supercell of 114 atoms whose images lie 10.9 Å apart. There, at one mean-value k-point, away from Γ, VASP relaxed 13 defect structures with PBEsol, and then, with r²SCAN, the best at each charge that the defect held. A relaxation stops, often at its first step in the second functional, once it is predicted to gain under 4 meV more in the first or 8 meV in the second, and that gain is counted. One that runs out of steps may have up to 50 meV left. The size correction (after Kumagai and Oba) uses a static permittivity of 8.8 to 12.8 by axis. Of three sites it is on the one that is lowest at a charge of +1, by 0.00 and 0.96 eV in PBEsol. Its other charges were started only there, and on another site its levels may differ.", "Aligned by the mean electrostatic potential, HSE06's valence-band top lies 0.76 eV below r²SCAN's, and its conduction-band bottom 0.31 eV above r²SCAN's, whose gap is 4.11 eV with the supercell's settings. Unless it is said below, a deep level stays put while those edges move, so its depth changes by that edge's shift.", "The formation energies and levels are from single points in our DFT code with r²SCAN, at the same k-point, on the structures that VASP relaxed: the perfect cell's and the defect's at charges of +1, 0 and −1. The elements' energies are our DFT code's too, as the chemical potentials are. The structures, the spins, the orbitals that decide which states count and the relaxation that follows a capture are VASP's. So are r²SCAN's own gap and band edges above, and the energy by which the perfect crystal traps a carrier, which therefore compares only roughly with the energies here.", "The level (+1/−1) takes more than one electron at once (negative U), and there the charge 0 lies 0.39 eV higher.", "At a charge of +1, it has 4 O at 1.89 to 1.94 Å, where Ge had 4 O at 1.75 to 1.78 Å, and lies 0.3 Å off the site, and one O atom has moved 0.9 Å towards the defect's site. At a charge of −1, it has 3 O at 1.99 Å, where Ge had 4 O at 1.75 to 1.78 Å (of which 1 O is now 2.50 Å away), and lies 0.3 Å off the site, and one O atom has moved 0.9 Å away from the defect's site.", "These energies put the crystal 10 meV per atom above its competing phases of other formulas, which is within the functional's error, so it is taken as level with them, which narrows the chemical potentials' range or fixes them.", "At a charge of −1 the defect can capture a hole from the valence-band top, which frees 2.77 eV. The atoms then move, by 3.2 amu^½ Å in mass-weighted distance, and give 1.24 eV to phonons, so the emission peaks at 1.53 eV. Of that relaxation, 0.36 eV is the correction for the cell's size, mostly for the ions' polarisation beyond it. The motion and its forces are only those within the cell. By the forces that set off that motion, the phonons' mean energy is 55 meV, and so the Huang–Rhys factor is 23. That makes the band 0.61 eV wide at half its height in the cold, and 0.69 eV at 300 K. The two states' parabolas cross 0.47 eV up, which is the classical barrier to capture without light. Any error in HSE06's gap passes into these energies. This capture is at the level (0/−1), 2.77 eV above the valence-band top and 2.42 eV below the conduction-band bottom. That isn't among the levels above, since the state at a charge of 0 misses being stable by 0.39 eV where it comes nearest. In that state, with one unpaired electron and 80% of the atoms' spin on one Sb and three O, it has 4 O at 1.94 to 2.15 Å, where Ge had 4 O at 1.75 to 1.78 Å, and lies 0.3 Å off the site, and one O atom has moved 0.7 Å away from the defect's site. Stiff modes rule the phonons' mean energy, so the Huang–Rhys factor is a lower bound. The hole is taken from its band's edge, though by this method it first traps itself in this crystal, by 1.06 eV, which would lower the zero-phonon line by as much. In our tests in GaN, this method's emission peaks were 0.15 to 0.9 eV too low.", "O₂ is taken as no richer than at 1000 K and 1 bar, and all else is at 0 K. With the Fermi level less than 1.81 eV above the valence-band top, or less than 0.67 eV below the conduction-band bottom, its energy is below zero, so it would form until it had pushed the Fermi level back.", "Only the nearest neighbours are listed, so longer bonds may be left out. HSE06 often makes so wide a gap too narrow, by a few tenths of an eV or, in the widest, by over 2 eV, so levels may lie further from one edge or both than is given, and one just inside the true gap may be missed. The edges' error also passes into the formation energies of charged states, and of those with a shallow or localised carrier."]}, "run_times": {"this_property": ["Our DFT code, r²SCAN single point (38 atoms, 18 k-points): 9 s on 16 vCPUs (AMD EPYC).", "Our DFT code, r²SCAN single point, 4 runs (114 atoms, 1 k-point): from 66 s to 2.9 min (both of those: charged cell) on 4 vCPUs (Intel Xeon), summing to 8.1 min.", "Our DFT code, HSE06 single point with band energies (38 atoms, 12 k-points, bands at 2 k-points): 4.3 min on 16 vCPUs (AMD EPYC).", "Our DFT code, r²SCAN single point with band energies (38 atoms, 48 k-points, bands at 4 k-points): 20 s on 16 vCPUs (AMD EPYC).", "Our DFT code, r²SCAN DFPT Γ-point phonons, permittivity and Born charges with their ground state (38 atoms, 18 k-points, further k-points of its own for the field's response): 2.5 min on 16 vCPUs (AMD EPYC).", "pydefect, finite-size charge corrections, 13 runs: 2 to 4 s each on 4 vCPUs, summing to 37 s.", "Its runs, timed or not, include those on the perfect crystal, and any on an element, but not those behind its hull of competing phases."]}}